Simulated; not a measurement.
{"material": "Al0.67Sc0.33N with Gd on 2.08% of the cation sites, stress-free", "wanted": "its permittivity, stiffness and piezoelectric constants", "series": ["Wurtzites with 1 Gd on cation sites, in a cell of 48 formula units, stress-free: the host changes", "Al0.67Sc0.33N with 1 X on cation sites, in a cell of 48 formula units, stress-free: the element X changes", "Al0.67Sc0.33N with n Gd on cation sites, in a cell of 48 formula units, stress-free: the number n changes"], "method": "Plane-wave PAW DFT in our DFT code, at 0 K, in a neutral periodic cell of 48 formula units, Al31Sc16GdN48, with a smooth cutoff centred at 570 eV (510 in HSE06). Structures were searched with the learned potential PET-MAD, and relaxed on the forces of r²SCAN+rVV10. The cations are in one fixed quasi-random arrangement. The cell's a and c are relaxed, and it keeps its hexagonal shape. The 4f shell of Gd is held in the core. Values in r²SCAN, PBEsol, LDA and HSE06 are each relaxed again in that functional, on its own lattice. Gaps are between the last filled and the first empty level on four k-points that include Γ, after a search for lower electronic states. Optical permittivities and Born charges are by perturbation theory, on k-points that our DFT code refines. The ions' harmonic response, the stiffness and the Berry phases are by finite differences on the k-point (¼, ¼, ¼), and in HSE06 on those four points.", "definitions": "Permittivities are relative and at fixed strain, stiffnesses are at fixed field, and piezoelectric constants are the proper ones. All are those of one domain, with no part from moving walls, hopping defects or a change of phase. Axis 3 is c, from a cation to the anion that it bonds along c, and the tensors are averaged about it. d33f = e33/C33 and e31f = e31 − e33·C13/C33 are a clamped film's, kt² = e33²/(e33² + ε₀·ε33·C33), and the sound speed is the longitudinal one at open circuit. The effective polar frequency is that at which one vibration with all the Born charges' strength would give the ions' part of the permittivity. The shifts are means along axis 3, for a field or a strain along it, and linearity is tested only there. Coordinations are Hoppe's effective ones.", "known_errors": ["Mean errors of r²SCAN+rVV10 against measurements at room temperature, with marks that were set beforehand: undoped wurtzites' stiffness, 5% on 15 values (mark 10%); undoped wurtzites' piezoelectric constants, 17% on 6 values (mark 20%); undoped wurtzites' static permittivity, 8% on 5 values (mark 15%); AlScN's stiffness, 5% on 14 values (mark 10%) and 8% on 6 changes with doping (mark 50%); AlScN's piezoelectric constants e, 10% on 11 values (mark 20%) and 22% on 2 changes with doping (mark 50%); AlScN's piezoelectric constants d, 13% on 7 values (mark 30%); d33 in wurtzite alloys other than AlScN, 57% on 4 values (mark 30%), which misses; their gain in d33, 37% on 6 changes with doping (mark 50%); AlN alloys' coupling, 36% on 7 values (mark 30%) and 65% on 2 changes with doping (mark 50%), which misses; AlN alloys' sound speed, 6% on 5 values (mark 7%) and 20% on 3 changes with doping (mark 50%); AlN alloys' static permittivity, 19% on 8 values (mark 20%); wurtzites' optical permittivity, 12% on 11 values (mark 10%) and 37% on 5 changes with doping (mark 50%), which misses.", "For AlN and its alloys alone, the sizes were off by these amounts: static permittivity −35 to +15% (9 values); constants e −13 to +24% (14 values); constants d −22 to +28% (9 values); coupling −4 to +94% (7 values); stiffness −16 to +14% (19 values); optical permittivity −6 to −3% (3 values).", "Most alloys' measured values are films' or resonators', and laboratories differ by up to about half, so that error may not all be the method's. Strained films, GaN's piezoelectric constants and hosts other than AlN, GaN and ZnO weren't checked against measurements.", "Against denser k-meshes, in three alloys, the semilocal permittivities, stiffnesses and e33 moved by 0.2% at most, and the shears' e by under 2%.", "In 8 polar cells VASP, along our DFT code's patterns of shifts, differed on average by 12.6% in the ions' part of ε33, 1.2% in e33 and 0.3% in C33.", "In 12 nitride alloys, the standard deviation between two or three quasi-random arrangements was 0 to 8% in e33, 1 to 12% in d33f and 0 to 5% in ε33."], "phases": {"wurtzite": {"static_permittivity_33": {"r²SCAN+rVV10": 13.14, "r²SCAN": 13.11, "PBEsol": 14.15, "LDA": 13.99, "HSE06": 12.96}, "static_permittivity_11": {"r²SCAN+rVV10": 9.62, "r²SCAN": 9.66, "PBEsol": 10.18, "LDA": 10.0, "HSE06": 9.42}, "optical_permittivity_33": {"r²SCAN+rVV10": 5.27, "r²SCAN": 5.25, "PBEsol": 5.79, "LDA": 5.74, "HSE06": 5.01}, "optical_permittivity_11": {"r²SCAN+rVV10": 5.06, "r²SCAN": 5.04, "PBEsol": 5.5, "LDA": 5.47, "HSE06": 4.81}, "e33_C_per_m2": {"r²SCAN+rVV10": 2.54, "r²SCAN": 2.43, "PBEsol": 2.71, "LDA": 2.87, "HSE06": 2.54}, "e31_C_per_m2": {"r²SCAN+rVV10": -0.72, "r²SCAN": -0.69, "PBEsol": -0.75, "LDA": -0.79, "HSE06": -0.71}, "e15_C_per_m2": {"r²SCAN+rVV10": -0.26, "r²SCAN": -0.25, "PBEsol": -0.26, "LDA": -0.27, "HSE06": -0.25}, "d33_pm_per_V": {"r²SCAN+rVV10": 23.5, "r²SCAN": 21.4, "PBEsol": 31.0, "LDA": 34.2, "HSE06": 23.4}, "d31_pm_per_V": {"r²SCAN+rVV10": -8.5, "r²SCAN": -7.8, "PBEsol": -11.1, "LDA": -12.2, "HSE06": -8.5}, "d15_pm_per_V": {"r²SCAN+rVV10": -2.6, "r²SCAN": -2.5, "PBEsol": -2.8, "LDA": -2.7, "HSE06": -2.4}, "d33f_pm_per_V": {"r²SCAN+rVV10": 12.36, "r²SCAN": 11.65, "PBEsol": 14.87, "LDA": 15.55, "HSE06": 12.42}, "e31f_C_per_m2": {"r²SCAN+rVV10": -2.38, "r²SCAN": -2.21, "PBEsol": -2.71, "LDA": -2.98, "HSE06": -2.36}, "thickness_coupling_kt2_percent": {"r²SCAN+rVV10": 21.2, "r²SCAN": 19.6, "PBEsol": 24.3, "LDA": 26.5, "HSE06": 21.6}, "C33_GPa": {"r²SCAN+rVV10": 205, "r²SCAN": 209, "PBEsol": 182, "LDA": 185, "HSE06": 204}, "C11_GPa": {"r²SCAN+rVV10": 304, "r²SCAN": 303, "PBEsol": 288, "LDA": 302, "HSE06": 306}, "C12_GPa": {"r²SCAN+rVV10": 149, "r²SCAN": 145, "PBEsol": 147, "LDA": 157, "HSE06": 147}, "C13_GPa": {"r²SCAN+rVV10": 134, "r²SCAN": 131, "PBEsol": 132, "LDA": 141, "HSE06": 133}, "C44_GPa": {"r²SCAN+rVV10": 101, "r²SCAN": 100, "PBEsol": 95, "LDA": 100, "HSE06": 103}, "sound_speed_along_c_km_per_s": {"r²SCAN+rVV10": 8.58, "r²SCAN": 8.59, "PBEsol": 8.24, "LDA": 8.31, "HSE06": 8.58}, "gap_eV": {"r²SCAN+rVV10": 3.71, "r²SCAN": 3.74, "PBEsol": 3.23, "LDA": 3.2, "HSE06": 4.57}, "lattice_constants_A": {"r²SCAN+rVV10": [3.278, 5.005], "r²SCAN": [3.28, 5.024], "PBEsol": [3.284, 4.982], "LDA": [3.261, 4.925], "HSE06": [3.279, 5.005]}, "what_explains_them_in_r²SCAN+rVV10": {"c_over_a": 1.527, "mean_u": 0.396, "least_and_most_buckling_of_a_column_A": [0.34, 0.63], "volume_per_cation_site_A3": 23.28, "density_g_per_cm3": 3.544, "by_element": {"Al": {"coordination": 4.0, "bond_A": 1.91, "bader_charge_e": 2.49, "born_charge_11_33_e": [2.64, 2.76], "shift_against_N_pm_per_MV_per_cm": 0.27, "shift_against_N_pm_per_percent_of_strain": 1.05}, "Sc": {"coordination": 4.0, "bond_A": 2.076, "bader_charge_e": 1.88, "born_charge_11_33_e": [3.01, 3.26], "shift_against_N_pm_per_MV_per_cm": 0.45, "shift_against_N_pm_per_percent_of_strain": 2.27}, "Gd": {"coordination": 3.9, "bond_A": 2.22, "bader_charge_e": 1.83, "born_charge_11_33_e": [3.14, 3.1], "shift_against_N_pm_per_MV_per_cm": 0.35, "shift_against_N_pm_per_percent_of_strain": 2.06}, "N": {"coordination": 3.8, "bond_A": 1.953, "bader_charge_e": -2.27, "born_charge_11_33_e": [-2.78, -2.94]}}, "largest_shear_stress_that_the_held_shape_leaves_GPa": 0.5, "effective_polar_frequency_11_33_per_cm": [605, 488], "ions'_part_of_the_permittivity_33": {"linear": 7.86, "between fields of ±1 MV/cm": 7.85}, "with_the_ions_clamped": {"e33_C_per_m2": -0.51, "C33_GPa": 359}, "ions'_part_of_e33_C_per_m2": {"linear": 3.04, "between strains of ±0.5%": 3.05}}}}, "changes": {"from": "AlN with Sc on 33.3% of the cation sites, stress-free", "the wurtzite phase's static permittivity along c": {"r²SCAN+rVV10": 0.21, "r²SCAN": 0.22, "PBEsol": 0.24, "LDA": 0.23, "HSE06": 0.18, "methods_agree_on_the_sign": "yes"}, "the wurtzite phase's e33, in C/m²": {"r²SCAN+rVV10": 0.02, "r²SCAN": 0.02, "PBEsol": 0.02, "LDA": 0.02, "HSE06": 0.01, "methods_agree_on_the_sign": "too close to tell"}, "the wurtzite phase's d33 with its plane clamped, in pm/V": {"r²SCAN+rVV10": 0.3, "r²SCAN": 0.33, "PBEsol": 0.35, "LDA": 0.26, "HSE06": 0.25, "methods_agree_on_the_sign": "yes"}, "the wurtzite phase's thickness coupling kt², in %": {"r²SCAN+rVV10": 0.2, "r²SCAN": 0.3, "PBEsol": 0.3, "LDA": 0.1, "HSE06": 0.2, "methods_agree_on_the_sign": "too close to tell"}, "the wurtzite phase's C33, in GPa": {"r²SCAN+rVV10": -4, "r²SCAN": -4, "PBEsol": -3, "LDA": -2, "HSE06": -4, "methods_agree_on_the_sign": "yes"}}, "r²SCAN+rVV10_structure_of_the_wurtzite_phase": {"cell_A": [[9.833, 0.0, 0.0], [0.0, 11.354, 0.0], [0.0, 0.0, 10.01]], "fractional_positions": {"Al": "0.9982 0.0122 0.0026; 0.1673 0.2423 0.0003; 0.9968 0.1600 0.2516; 0.9936 0.0064 0.5024; 0.1535 0.2531 0.5033; 0.9948 0.1697 0.7527; 0.1664 0.4100 0.7555; 0.1606 0.9285 0.2544; 0.9922 0.4931 0.5205; 0.9945 0.6665 0.7496; 0.1602 0.9263 0.7530; 0.3344 0.1697 0.2627; 0.5064 0.4102 0.2590; 0.5106 0.2495 0.4998; 0.3397 0.4943 0.0079; 0.5020 0.7472 0.9977; 0.5090 0.9211 0.2594; 0.5138 0.7512 0.5053; 0.5051 0.9123 0.7452; 0.8312 0.2450 0.9994; 0.6676 0.1621 0.2590; 0.6735 0.9989 0.5045; 0.8332 0.2482 0.5054; 0.6738 0.1637 0.7474; 0.8279 0.4106 0.7525; 0.6596 0.4971 0.9990; 0.8312 0.9255 0.2570; 0.6777 0.5023 0.5055; 0.8288 0.7522 0.5172; 0.6706 0.6666 0.7533; 0.8386 0.9252 0.7480", "Sc": "0.1629 0.4032 0.2400; 0.9965 0.4889 0.9756; 0.1655 0.7592 0.9830; 0.1627 0.7569 0.5117; 0.3347 0.9990 0.0070; 0.5021 0.2529 0.0008; 0.3362 0.9991 0.4826; 0.3308 0.1639 0.7342; 0.5056 0.4169 0.7391; 0.3390 0.6749 0.2383; 0.3311 0.4959 0.4856; 0.3389 0.6652 0.7496; 0.6687 0.9998 0.9961; 0.8269 0.4048 0.2475; 0.8276 0.7591 0.9815; 0.6630 0.6705 0.2442", "Gd": "0.9949 0.6689 0.2519", "N": "0.9957 0.0019 0.1948; 0.1663 0.2260 0.1915; 0.9942 0.1676 0.4431; 0.1441 0.4126 0.4486; 0.9994 0.0078 0.6914; 0.1481 0.2541 0.6919; 0.9987 0.1740 0.9437; 0.1854 0.4043 0.9498; 0.9940 0.4863 0.1791; 0.1736 0.7742 0.1929; 0.9865 0.6582 0.4832; 0.1473 0.9266 0.4416; 0.9980 0.4946 0.7175; 0.1558 0.7589 0.7222; 0.9962 0.6647 0.9422; 0.1544 0.9372 0.9400; 0.3386 0.0044 0.2277; 0.5021 0.2460 0.2136; 0.3308 0.1862 0.4564; 0.5210 0.4125 0.4521; 0.3339 0.9829 0.6935; 0.5162 0.2410 0.6893; 0.3276 0.1684 0.9420; 0.4983 0.4253 0.9448; 0.3456 0.4897 0.2057; 0.5029 0.7707 0.1848; 0.3462 0.6784 0.4548; 0.5214 0.9101 0.4473; 0.3189 0.4919 0.6915; 0.5180 0.7517 0.6930; 0.3428 0.6570 0.9627; 0.4999 0.9024 0.9331; 0.6664 0.0042 0.2068; 0.8310 0.2298 0.1900; 0.6718 0.1631 0.4493; 0.8341 0.4129 0.4593; 0.6702 0.9997 0.6964; 0.8332 0.2481 0.6946; 0.6751 0.1699 0.9351; 0.8110 0.4043 0.9426; 0.6545 0.4930 0.1886; 0.8207 0.7741 0.1872; 0.6739 0.6662 0.4546; 0.8358 0.9161 0.4515; 0.6840 0.5089 0.6935; 0.8318 0.7565 0.7107; 0.6547 0.6574 0.9441; 0.8483 0.9339 0.9334"}}, "run_times": ["one phase's search with PET-MAD, and its r²SCAN+rVV10 relaxations in our DFT code, 2 runs (96 atoms): 137 to 228 s each on 8 vCPUs (AMD EPYC).", "r²SCAN+rVV10 relaxations and responses to fields and strains, for 1 phase, in our DFT code (96 atoms): 648 s on 16 vCPUs (AMD EPYC).", "the phases relaxed again in r²SCAN, in our DFT code, with steps from PET-MAD (96 atoms): 39 s on 8 vCPUs (AMD EPYC).", "r²SCAN relaxations and responses to fields and strains, for 1 phase, in our DFT code (96 atoms): 552 s on 16 vCPUs (AMD EPYC).", "the phases relaxed again in PBEsol, in our DFT code, with steps from PET-MAD (96 atoms): 49 s on 8 vCPUs (AMD EPYC).", "PBEsol relaxations and responses to fields and strains, for 1 phase, in our DFT code (96 atoms): 385 s on 16 vCPUs (AMD EPYC).", "the phases relaxed again in LDA, in our DFT code, with steps from PET-MAD (96 atoms): 58 s on 8 vCPUs (AMD EPYC).", "LDA relaxations and responses to fields and strains, for 1 phase, in our DFT code (96 atoms): 282 s on 16 vCPUs (AMD EPYC).", "HSE06 relaxations and responses to fields and strains, for 1 phase, in our DFT code (96 atoms): 142 s on one H200."]}